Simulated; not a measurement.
{"series": "A free film of a compound in the phase wurtzite (P6₃mc) with (10-10) faces, 2 layers of cations thick, at its crystal's own lattice, bare", "what_changes": "the compound", "about": "These values are gathered from the members' own records, and the series may have further members that aren't given here. A pair of members is compared in the methods that have both. The methods disagree on it if two put it in opposite orders, each by more than any stated margin, and it's otherwise too close to tell if one is within that margin. Signs are counted likewise. A percentage is null where the mean size is within the margin. Agreement between methods doesn't show that they're right.", "quantities": [{"quantity": "the film's energy over the compound's usual crystal, in meV per cation", "methods_and_checks": ["Single points, in VASP unless another code is named, on r²SCAN+rVV10 structures that the learned potential PET-MAD searched, at 0 K with static nuclei. One-shot HSE06 is HSE06's energy and levels on r²SCAN+rVV10's orbitals, without self-consistency. r²SCAN+rVV10's bare surface energies, as means over Wulff shapes, against 17 measured on oxides, nearly all by calorimetry on powders: 28% off on average (our mark is 25%), and 7 are too large in size; the changes between them are 79% off (mark 50%), and 37 of 49 go the right way. This missed our marks. The measurements disagree too: monoclinic ZrO2 has 3.45 J/m² by its heat of solution (Radha et al., 2009), and 1.93 by that of adsorbing water (Drazin and Castro, 2015). r²SCAN+rVV10's shifts of the outer atoms, against 18 from diffraction on TiO2, Al2O3, MgO and ZnO: 64% off on average (our mark is 40%), and 12 are too large in size; 16 of 18 have the right sign. This missed our marks. A search with twice the effort, from another seed, found a lower form, by over 0.02 J/m², in 0 of 40 bare films that keep their phase. The largest gain was 0.00 J/m², or 0% of their mean surface energy. The records give the forms so found, but a film with no such start may have missed as much."], "members": [{"member": "AlN", "note": "A film that we count as having left this phase is 0.15 J/m² lower in r²SCAN+rVV10. Any faces with which it leaves its phase are passed over, so its faces needn't be those that it has at other thicknesses. Its polar shift is only rough, and can be off by up to 40% of the crystal's. It's taken from its middle cations' bonded anions alone, as the film is too thin or too rearranged for their whole cages.", "r²SCAN+rVV10": 1186.8, "r²SCAN": 1099.3, "PBEsol": 1062.9, "LDA": 1112.5, "one-shot HSE06": 1056.0, "HSE06": 1053.3}, {"member": "GaN", "note": "It has left its phase, as it was cut.", "r²SCAN+rVV10": 960.5, "r²SCAN": 851.8, "PBEsol": 799.3, "LDA": 858.5, "one-shot HSE06": 786.2, "HSE06": 784.4}, {"member": "ZnO", "note": "It has left its phase, as it was cut.", "r²SCAN+rVV10": 627.9, "r²SCAN": 539.9, "PBEsol": 478.3, "LDA": 539.5, "one-shot HSE06": 478.1, "HSE06": 476.7}], "agreement": {"margin": 3.0, "all methods": {"on_each_member's_sign": {"agree": 3, "disagree": 0}, "on_each_pair's_order": {"agree": 3, "disagree": 0}}, "r²SCAN against r²SCAN+rVV10": {"on_each_member's_sign": {"agree": 3, "disagree": 0}, "on_each_pair's_order": {"agree": 3, "disagree": 0}, "mean_difference": -94.7, "mean_absolute_difference_as_percent_of_the_mean_size": 10.2, "mean_absolute_difference_in_changes_between_members_as_percent_of_their_mean_size": 3.8}, "PBEsol against r²SCAN+rVV10": {"on_each_member's_sign": {"agree": 3, "disagree": 0}, "on_each_pair's_order": {"agree": 3, "disagree": 0}, "mean_difference": -145.0, "mean_absolute_difference_as_percent_of_the_mean_size": 15.7, "mean_absolute_difference_in_changes_between_members_as_percent_of_their_mean_size": 6.7}, "LDA against r²SCAN+rVV10": {"on_each_member's_sign": {"agree": 3, "disagree": 0}, "on_each_pair's_order": {"agree": 3, "disagree": 0}, "mean_difference": -88.2, "mean_absolute_difference_as_percent_of_the_mean_size": 9.5, "mean_absolute_difference_in_changes_between_members_as_percent_of_their_mean_size": 5.0}, "one-shot HSE06 against r²SCAN+rVV10": {"on_each_member's_sign": {"agree": 3, "disagree": 0}, "on_each_pair's_order": {"agree": 3, "disagree": 0}, "mean_difference": -152.0, "mean_absolute_difference_as_percent_of_the_mean_size": 16.4, "mean_absolute_difference_in_changes_between_members_as_percent_of_their_mean_size": 7.8}, "HSE06 against r²SCAN+rVV10": {"on_each_member's_sign": {"agree": 3, "disagree": 0}, "on_each_pair's_order": {"agree": 3, "disagree": 0}, "mean_difference": -154.0, "mean_absolute_difference_as_percent_of_the_mean_size": 16.6, "mean_absolute_difference_in_changes_between_members_as_percent_of_their_mean_size": 7.6}}}, {"quantity": "the film's gap, in eV", "methods_and_checks": ["Single points, in VASP unless another code is named, on r²SCAN+rVV10 structures that the learned potential PET-MAD searched, at 0 K with static nuclei. One-shot HSE06 is HSE06's energy and levels on r²SCAN+rVV10's orbitals, without self-consistency. The crystals' ionisation energies in HSE06, one-shot or self-consistent, against 9 from photoemission on oxides and GaN: 7% off on average (our mark is 10%), and 3 are too large in size; the changes between them are 71% off (mark 50%), and 24 of 27 go the right way. This missed our marks. A search with twice the effort, from another seed, found a lower form, by over 0.02 J/m², in 0 of 40 bare films that keep their phase. The largest gain was 0.00 J/m², or 0% of their mean surface energy. The records give the forms so found, but a film with no such start may have missed as much. One-shot gaps are wider than self-consistent ones by 10% in TiO2, 32% in CeO2, and within 5% of them in our other compounds that had both."], "members": [{"member": "AlN", "note": "A film that we count as having left this phase is 0.15 J/m² lower in r²SCAN+rVV10. Any faces with which it leaves its phase are passed over, so its faces needn't be those that it has at other thicknesses. Its polar shift is only rough, and can be off by up to 40% of the crystal's. It's taken from its middle cations' bonded anions alone, as the film is too thin or too rearranged for their whole cages.", "r²SCAN+rVV10": 3.05, "one-shot HSE06": 3.77, "HSE06": 3.77}, {"member": "GaN", "note": "It has left its phase, as it was cut.", "r²SCAN+rVV10": 2.53, "one-shot HSE06": 3.4, "HSE06": 3.39}, {"member": "ZnO", "note": "It has left its phase, as it was cut.", "r²SCAN+rVV10": 1.66, "one-shot HSE06": 3.04, "HSE06": 2.94}], "agreement": {"margin": 0.05, "all methods": {"on_each_member's_sign": {"agree": 3, "disagree": 0}, "on_each_pair's_order": {"agree": 3, "disagree": 0}}, "one-shot HSE06 against r²SCAN+rVV10": {"on_each_member's_sign": {"agree": 3, "disagree": 0}, "on_each_pair's_order": {"agree": 3, "disagree": 0}, "mean_difference": 0.99, "mean_absolute_difference_as_percent_of_the_mean_size": 41.0, "mean_absolute_difference_in_changes_between_members_as_percent_of_their_mean_size": 47.5}, "HSE06 against r²SCAN+rVV10": {"on_each_member's_sign": {"agree": 3, "disagree": 0}, "on_each_pair's_order": {"agree": 3, "disagree": 0}, "mean_difference": 0.953, "mean_absolute_difference_as_percent_of_the_mean_size": 39.5, "mean_absolute_difference_in_changes_between_members_as_percent_of_their_mean_size": 40.3}}}]}